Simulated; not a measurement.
{"formula": "FePd4", "space_group": "I4/m", "property": "magnetocrystalline anisotropy and orbital moments", "method": {"name": "r²SCAN with spin–orbit coupling, in the projected form, by second variation, summed by tetrahedra", "program": "dft", "known_error": "On 20 ferromagnetic metals in our tests, given their measured structures and orders, it had the measured easy direction for 16 and the anisotropy constant within a factor of two for 10, but another order can reverse its sign. r²SCAN has no unique form for spins that can tilt. On 60 random magnets with small cells, in the DFT code but with smearing, older PAW data and coarser k-meshes, the spin–orbit part in its multicollinear form, which we trust less, differed from the projected form's by a median of 21%, and had the other sign for 6. In the projected form, second variation came within 10% of self-consistent runs for 56 of the 58 of those that had both."}, "notes": ["The anisotropy is for 0 K, and includes the dipolar energy. We haven't tested the orbital moments against measurements.", "The remaining notes are on the crystal's structure and ground state.", "r²SCAN puts the magnetic metals Cr, Fe and Co too low in energy beside many of their compounds, so one that has been made can seem unstable, most of all where that element is among its competing phases.", "r²SCAN can give a metal moments that are too large, or that the real one lacks, and can choose the wrong order."], "caution": "Some of these results are doubtful; see the notes after them.", "values": {"anisotropy_constant_MJ_per_m3": -0.067, "anisotropy_energy_meV_per_magnetic_atom": -0.03, "easy_plane_at_right_angles_to": "c", "direction_is_clear_of_the_k_point_error": false, "spin_magnetisation_T": 0.74, "orbital_moments_μB": {"spins along c": {"Fe": 0.067, "Pd": 0.035}, "spins along a": {"Fe": 0.067, "Pd": 0.034}}}, "structure": {"cell": {"a": 6.123, "c": 3.874}, "sites": [["Fe", "2a", 0, 0, 0], ["Pd", "8h", 0.2029, 0.3989, 0]], "relaxed_in": "r²SCAN", "starting_structure": "a calculated one, made by putting other elements into a structure from the Materials Project or the Crystallography Open Database and relaxing it with the learned potential PET-OMat"}, "ground_state": {"method": "r²SCAN", "program": "dft", "energy_above_hull_meV_per_atom": 26, "magnetic_order": "ferromagnetic"}, "notes_on_the_results": {"notes": ["Spin–orbit coupling is added to the collinear state by second variation. In r²SCAN the spin moments within atomic spheres are Fe 3.57, Pd 0.30 μB.", "The spins come out lying in the plane at right angles to c. Along c they cost 0.0303 meV per magnetic atom more, so K = −0.067 MJ/m³, to within about 0.076 from the k-points and how they are summed. K is too near its error, so which direction is easier isn't settled.", "In meV per magnetic atom, the energy along a less that along c is made of +0.0267 from spin–orbit coupling in second variation with smearing, −0.0693 from removing the smearing and +0.0123 from the dipolar fields between the atoms (without a sample's shape). Half the change in each element's spin–orbit energy is Fe +0.0245, Pd +0.0153. That splits what two elements cause together equally between them, and would add up to the first part if second order were exact. Here the shares add up to +0.0398, which is far from it, so they are at best a rough guide to which element causes the anisotropy.", "Orbital moments are means over a site's atoms, projected on orthogonalised (Löwdin) atomic orbitals, in second variation, and positive where parallel to the atom's spin.", "The anisotropy field 2|K|/M would be 0.227 T, but no field, magnetic hardness or energy product is given as a value, since K's sign isn't settled.", "The dipolar part is summed over the spin density of the run without spin–orbit coupling. It leaves out each atom's field on itself, taking an atom to be all the points that lie nearest to it.", "In its projected form, r²SCAN sees the spin density only along the direction that is being tested, so a tilt of the spins away from that direction has no exchange field.", "The finest k-mesh has 19,440 points. The directions' energies are summed on it by tetrahedra, which have no smearing but converge more slowly with the k-mesh. The density, the spin and orbital moments and the elements' shares have a Gaussian smearing of 0.1 eV. The PAW data and the cutoff, of 561 eV, are the defaults of the DFT code."]}, "run_times": {"this_property": ["r²SCAN single point (5 atoms, 720 k-points, spin-polarised): 24 s on 4 vCPUs (Intel Xeon).", "NumPy and SciPy, dipolar sum over the spin density: 3 s on 4 vCPUs (Intel Xeon).", "r²SCAN single point with force-theorem magnetic anisotropy, continued from the converged state, 2 runs (5 atoms, 720 k-points, spin-polarised): 3.6 min (5,760-point k-mesh for the non-self-consistent bands) and 7.7 min (19,440-point k-mesh for the non-self-consistent bands) on 4 vCPUs (Intel Xeon).", "Together these used 47 vCPU-minutes."]}}